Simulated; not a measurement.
{"formula": "Sr3Th3UN8", "space_group": "R-3m", "property": "Bader charges", "method": {"name": "r²SCAN, with Bader's analysis of the density", "program": "our DFT code", "known_error": "In our tests on over 100 crystals, our DFT code's and VASP's mean charges of an element differed by 0.01 e in the median, and by about 0.3 e at most, in perchlorates, where our DFT code's match a calculation with all the electrons."}, "notes": ["Sites are numbered by element in the order of the structure's list, and are given only where an element's atoms differ by 0.05 e or more.", "A Bader charge is not an oxidation state: in a salt it's usually smaller, and in an alloy it also counts how the atoms share the space.", "Our own script averages the atoms' charges, and gives any maximum of the density on a bond between two like atoms of a non-metal or metalloid to those atoms.", "The values leave out spin–orbit coupling.", "The remaining notes are on the crystal's structure and ground state.", "In our tests against measurement, r²SCAN bound U₂N₃ too strongly, by 0.12 to 0.15 eV per atom, though it had UN's formation energy right.", "The gap in r²SCAN is typically 20 to 30% too narrow, by our tests.", "With spin–orbit coupling a gap in r²SCAN is usually too narrow, so it needn't be nearer the real one than the gap without."], "structure": {"cell": {"a": 7.321, "c": 18.124}, "sites": [["Sr", "9d", 0.5, 0, 0.5], ["Th", "9e", 0.5, 0, 0], ["U", "3a", 0, 0, 0], ["N", "6c", 0, 0, 0.2623], ["N", "18h", 0.1502, 0.8498, 0.0619]], "relaxed_in": "r²SCAN", "starting_structure": "a calculated one from the Alexandria database"}, "values": {"mean_charges_e": {"Sr": 1.48, "Th": 2.37, "U": 2.45, "N": -1.75}, "charges_of_unlike_sites_e": {"N1": -1.89, "N2": -1.7}, "mean_basin_volumes_Å3": {"Sr": 18.5, "Th": 20.1, "U": 15.2, "N": 18.6}}, "ground_state": {"method": "r²SCAN", "program": "our DFT code", "energy_above_hull_meV_per_atom": 34, "magnetic_order": "none"}, "run_times": {"this_property": ["Our DFT code, r²SCAN single point with Bader charges (15 atoms, 5×5×5 k-mesh): 30 s on 4 vCPUs (Intel Xeon)."]}}